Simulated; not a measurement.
{"title": "Dissociative adsorption, on bare α-Al₂O₃(0001): MoF₆ dissociates at its bond to F", "sort": "dissociative adsorption", "process": "Steps of this sort occur in chemical vapour and atomic layer deposition. These molecules and this surface are one of many combinations that were calculated for comparison, and need not be a working process.", "equation": "MoF₆ → MoF₅* + F*", "notation": "A star marks what is bound to the surface.", "surface": "bare α-Al₂O₃(0001)", "molecules": ["MoF₆, molybdenum hexafluoride"], "series": [{"series": "on several surfaces: MoF₆ dissociates at its bond to F", "what_changes": "the surface", "here": "bare α-Al₂O₃(0001)"}, {"series": "on bare α-Al₂O₃(0001): MF₆ dissociates at its bond to F", "what_changes": "the central atom M", "here": "Mo"}], "method": {"slab": "The slab was cut from the bulk crystal, with 4 Al–O₃–Al layers, of which the lowest is held. Its back is bare and relaxed. The cell has r²SCAN+rVV10's own lattice constants. For this record DFT relaxed all but the 35 held atoms of the slab's 140 (Al₅₆O₈₄), in a periodic cell of 12.58 by 12.58 Å at 120° (1.37 nm²) that is 25 Å high.", "dft": "Plane-wave PAW DFT in our DFT code, with a cutoff of 570 eV (around which the plane waves fade out), the Γ point alone, Gaussian smearing of 0.01 eV and a dipole correction. Each gas is one molecule in a box, at the same cutoff. Structures were converged on r²SCAN+rVV10's own forces, to 0.03 eV/Å unless a doubt says otherwise, by our optimiser, in which a learned potential only chooses the next point. Each energy is then a single point with a search for lower electronic states, magnetic ones included. The values in HSE06-D3(BJ), rev-vdW-DF2 and RPBE are such single points on r²SCAN+rVV10's structures, and not those methods' own minima or saddles. RPBE has no dispersion term, so can put a state that dispersion binds, as it does a large adsorbed molecule, far too high.", "search": "Paths were searched with the potential PET-MAD (PET-MAD-S 1.6, learned from r²SCAN without spin), with D3(BJ) added. From 6 choices of reacting atoms it relaxed 212 poses with the bonds half made, tried to climb from 33 of them to saddles, and drove the bonds from 20 other starts, and found 11 paths, repeats included. The choices were of these sorts: with the molecule's Mo brought to an O atom bonded to three Al, and its F to an Al atom bonded to three O, across the bond between those; with the molecule's Mo brought to an O atom bonded to three Al, and its F to an Al atom bonded to three O. A second learned potential made 146 further searches for saddles and relaxed 200 poses of the adsorbed gas. The path that is given began as the second potential's proposal. 6 of the lowest paths were then tried in DFT. Each saddle has a negative curvature in DFT, and was followed down on both sides. A lower path, or another reaction altogether, may exist. Any barrier between the gas and the path's start wasn't searched for in DFT.", "zero_point_terms": "They are harmonic, from the vibrations of 15 atoms at and around the reacting bonds, with all the others held. Each is for r²SCAN+rVV10's own states, and needn't suit a method whose value is between others.", "warnings": "The optimiser's points go through the program's interface for dynamics, which can warn of a trajectory's energy whenever the search jumps to an unrelated structure. A real change of electronic state at a given structure shows against its single point, and is then listed as a doubt."}, "known_errors": ["This sort of step missed our check against measurements. Against 2 measured activation energies of water's and methanol's sticking on Si(001), with zero-point terms added, r²SCAN+rVV10 was off by 0.45 eV on average (123% of their mean size), and too low in each. On the same structures the error was 0.27 eV (74%) in HSE06-D3(BJ), 0.33 eV (92%) in rev-vdW-DF2, 0.15 eV (40%) in RPBE. An apparent activation energy of sticking is only a rough measure of the saddle's energy from the gas. No precursor was checked.", "In 97 random steps of this kind, searched with one potential, a second search with twice the tries found a path more than 0.1 eV lower, or one with no barrier, in 16, where barriers averaged 0.9 eV. Three slower ones hadn't ended, and neither search can find a mechanism that wasn't among its routes.", "On our structures, mostly of non-metals, VASP's single points repeated 133 of r²SCAN+rVV10's barriers to 0.008 eV on average (1% of their mean size), and 159 reaction energies to 0.012 eV (1%). A finer k-mesh moved such values by under 0.01 eV on average (under 1%), and by 0.17 eV at most.", "Energies are electronic ones, extrapolated to no smearing, with no zero-point, thermal or entropy terms and no spin–orbit coupling. They hold for this slab and coverage, and the slab's size wasn't varied for this case."], "doubts": ["Some of these results are doubtful; see the notes after them."], "reacting_bonds": {"site_and_mechanism": "with the molecule's Mo brought to an O atom bonded to three Al, and its F to an Al atom bonded to three O", "bonds_to_form": ["Mo141–O125", "F142–Al134"], "bonds_to_break": ["Mo141–F142"]}, "outcome": "Three saddles were found on the path.", "values": [{"quantity": "barrier, for a part of the step", "definition": "The energy of saddle 1 less that of the path's start. It's the path's largest rise from a minimum to a later saddle.", "eV": {"r²SCAN+rVV10": 0.88, "HSE06-D3(BJ)": 0.87, "rev-vdW-DF2": 0.8, "RPBE": 0.93}, "agreement": "The slab's 3 methods with dispersion span 0.08 eV, or 9% of r²SCAN+rVV10's value.", "zero_point_term_to_add_eV": {"r²SCAN+rVV10": 0.03}}, {"quantity": "saddle's energy from the gas, for a part of the step", "definition": "The energy of saddle 1 less that of the reactants apart. It's negative where the saddle lies below the gas's level.", "eV": {"r²SCAN+rVV10": -0.68, "HSE06-D3(BJ)": -0.55, "rev-vdW-DF2": -0.47, "RPBE": 0.24}, "agreement": "The slab's 3 methods with dispersion agree on the sign, and span 0.21 eV, or 31% of r²SCAN+rVV10's value. RPBE, without dispersion, has the opposite sign to r²SCAN+rVV10.", "zero_point_term_to_add_eV": {"r²SCAN+rVV10": 0.03}}, {"quantity": "reverse barrier, for a part of the step, with further reactions", "definition": "The energy of saddle 1 less that of the path's end. It's the largest such rise on the way back from the path's end. In RPBE, another of the path's saddles or minima gives a larger value, which is the one given. It isn't that of the equation as written, since other bonds have changed too (in the path's end, O118–Mo141, O132–Mo141 and Al139–F143 formed, and Mo141–F143 parted).", "eV": {"r²SCAN+rVV10": 3.7, "HSE06-D3(BJ)": 3.73, "rev-vdW-DF2": 3.54, "RPBE": 3.45}, "agreement": "The slab's 3 methods with dispersion span 0.19 eV, or 5% of r²SCAN+rVV10's value.", "zero_point_term_to_add_eV": {"r²SCAN+rVV10": 0.0}}, {"quantity": "adsorption energy, with the surface already a radical", "definition": "The energy of the path's start less that of the reactants apart. In that state the surface already has unpaired spins, so the gas isn't merely adsorbed. Only places near the reacting sites were searched.", "eV": {"r²SCAN+rVV10": -1.57, "HSE06-D3(BJ)": -1.42, "rev-vdW-DF2": -1.27, "RPBE": -0.69}, "agreement": "The slab's 3 methods with dispersion agree on the sign, and span 0.30 eV, or 19% of r²SCAN+rVV10's value. RPBE, without dispersion, has the same sign as r²SCAN+rVV10.", "zero_point_term_to_add_eV": {"r²SCAN+rVV10": 0.0}}, {"quantity": "reaction energy, with further reactions", "definition": "The energy of the path's end less that of the reactants apart. It's negative where the step releases energy. The product is the minimum in which this path ends, and may not be the lowest. It isn't that of the equation as written, since other bonds have changed too (in the path's end, O118–Mo141, O132–Mo141 and Al139–F143 formed, and Mo141–F143 parted).", "eV": {"r²SCAN+rVV10": -4.38, "HSE06-D3(BJ)": -4.28, "rev-vdW-DF2": -4.0, "RPBE": -2.92}, "agreement": "The slab's 3 methods with dispersion agree on the sign, and span 0.38 eV, or 9% of r²SCAN+rVV10's value. RPBE, without dispersion, has the same sign as r²SCAN+rVV10.", "zero_point_term_to_add_eV": {"r²SCAN+rVV10": 0.03}}, {"quantity": "reaction energy to the lowest product found", "definition": "The same equation's energy, to the lowest product of a separate search over sites and conformers, which a learned potential proposed and DFT relaxed. No path to that product was calculated. This case's series take this value. Its route or site, before it relaxed: with the molecule's Mo brought to an O atom bonded to three Al, and its F to an Al atom bonded to three O, across the bond between those. In it O125 is bonded to Mo141, Al111 and Al104; Al138 is bonded to F143, O129, O117, F145 and O124; Mo141 is bonded to O125, F142, F147, O132, F145, F146, F144 and O118; F143 is bonded to Al138.", "eV": {"r²SCAN+rVV10": -3.82, "HSE06-D3(BJ)": -3.53, "rev-vdW-DF2": -3.36, "RPBE": -1.97}, "agreement": "The slab's 3 methods with dispersion agree on the sign, and span 0.46 eV, or 12% of r²SCAN+rVV10's value. RPBE, without dispersion, has the same sign as r²SCAN+rVV10."}], "notes": ["Where two minima follow each other on the path, the saddle between them wasn't located. They can differ in conformation or in bonding.", "DFT's first path began with a bond already parted or formed, and the way there raised its top to -0.68 eV from the reactants apart in r²SCAN+rVV10. It then tried the proposed paths that start whole and whose saddles lay below that. That gave a path whose saddles and end reach -2.20 eV, and whose last energy, with any further reactions, is -4.06 eV. It was less sound or not clearly better, so this record gives the first. The first's last energy is -4.38 eV.", "No rate is given, since the barrier or the vibrations that were calculated don't support one."], "states": {"about": "All of these are r²SCAN+rVV10's, unless a key names another method. An atom's number is its place in the cell, and a bonded neighbour is any atom within about 1.3 times the sum of the covalent radii, which at a saddle can be a mere contact. Energies count from the surface before the step, with any arriving gas far away. An imaginary wavenumber is from DFT's curvature along a direction that the optimiser's model gave, so its size is a lower limit. Atoms' moments are Hirshfeld's. A slab's gap and edges are those of the whole thin slab at its k-points, surface states and underside included, so they aren't the material's own. Where a molecule has no bound empty level, its LUMO is a state of its box. The dipole is the whole cell's, and is positive where its positive end is on top.", "in_order": [{"state": "the surface before the step", "is": "a minimum", "bonded_neighbours_Å": {"O125": "Al138 1.69, Al111 1.80, Al104 1.89", "Al134": "O132 1.69, O113 1.69, O121 1.69"}, "bader_charges_e": {"O125": -1.71, "Al134": 2.55}, "gap_eV": {"r²SCAN+rVV10": 5.37, "HSE06-D3(BJ)": 6.18}, "band_edges_from_the_vacuum_eV": {"r²SCAN+rVV10": {"highest_filled": -6.65, "lowest_empty": -1.28}, "HSE06-D3(BJ)": {"highest_filled": -7.37, "lowest_empty": -1.19}}, "dipole_e_Å": 0.01}, {"state": "the arriving gas", "is": "a molecule of MoF₆", "lengths_Å": {"Mo141–F142": 1.83}, "bonded_neighbours_Å": {"Mo141": "F146 1.83, F147 1.83, F143 1.83, F145 1.83, F144 1.83, F142 1.83", "F142": "Mo141 1.83"}, "bader_charges_e": {"Mo141": 3.25, "F142": -0.54}, "homo_lumo_gap_eV": {"r²SCAN+rVV10": 4.87, "HSE06-D3(BJ)": 6.23}}, {"state": "the path's start", "is": "a minimum", "energy_eV": -1.57, "lengths_Å": {"Mo141–O125": 4.77, "F142–Al134": 6.22, "Mo141–F142": 1.83}, "bonded_neighbours_Å": {"O125": "Al138 1.73, Al111 1.79, Al104 1.87", "Al134": "O113 1.69, O132 1.69, O121 1.69", "Mo141": "F143 1.81, F147 1.81, F145 1.83, F142 1.83, F144 2.10, F146 2.11", "F142": "Mo141 1.83"}, "bader_charges_e": {"O125": -1.71, "Al134": 2.55, "Mo141": 2.92, "F142": -0.55, "sum over the atoms from the gas": -0.89}, "moments_muB": {"cell": 0.0, "Mo141": -0.78, "O131": 0.29, "O91": 0.21, "O117": 0.11}, "gap_eV": {"r²SCAN+rVV10": 0.15, "HSE06-D3(BJ)": 0.72}, "dipole_e_Å": -0.19, "other_bonds_since_the_reactants": "Al138–F144 and Al140–F146 formed"}, {"state": "saddle 1", "is": "a saddle", "energy_eV": -0.68, "lengths_Å": {"Mo141–O125": 3.77, "F142–Al134": 3.51, "Mo141–F142": 1.82}, "angles_deg": {"F142–Mo141–O125": 113, "Mo141–F142–Al134": 100}, "imaginary_wavenumber_per_cm": 49, "bonded_neighbours_Å": {"O125": "Al138 1.72, Al111 1.79, Al104 1.87", "Al134": "O113 1.69, O121 1.69, O132 1.70, Al71 3.12", "Mo141": "F143 1.81, F146 1.82, F142 1.82, F147 1.83, F145 1.84, F144 1.99", "F142": "Mo141 1.82"}, "bader_charges_e": {"O125": -1.66, "Al134": 2.55, "Mo141": 3.13, "F142": -0.54, "sum over the atoms from the gas": -0.24}, "gap_eV": {"r²SCAN+rVV10": 0.17, "HSE06-D3(BJ)": 0.59}, "dipole_e_Å": 0.03, "other_bonds_since_the_reactants": "Al138–F144 formed"}, {"state": "intermediate 1", "is": "a minimum", "energy_eV": -2.39, "lengths_Å": {"Mo141–O125": 3.75, "F142–Al134": 1.73, "Mo141–F142": 2.28}, "other_bonds_since_the_reactants": "O132–Mo141 and Al138–F144 formed, and Al104–O132 and Al106–O132 parted"}, {"state": "intermediate 2", "is": "a minimum", "energy_eV": -2.61, "lengths_Å": {"Mo141–O125": 3.64, "F142–Al134": 1.66, "Mo141–F142": 3.59}, "bonded_neighbours_Å": {"O125": "Al138 1.73, Al111 1.82, Al104 1.85", "Al134": "F142 1.66, O121 1.72, O113 1.73, O132 1.94", "Mo141": "O132 1.76, F145 1.81, F146 1.83, F143 1.84, F147 1.87, F144 2.08", "F142": "Al134 1.66"}, "bader_charges_e": {"O125": -1.71, "Al134": 2.6, "Mo141": 3.12, "F142": -0.87, "sum over the atoms from the gas": -0.79}, "gap_eV": {"r²SCAN+rVV10": 1.47, "HSE06-D3(BJ)": 2.57}, "dipole_e_Å": -0.73, "other_bonds_since_the_reactants": "O132–Mo141 and Al138–F144 formed, and Al104–O132 and Al106–O132 parted"}, {"state": "saddle 2", "is": "a saddle", "energy_eV": -2.59, "lengths_Å": {"Mo141–O125": 3.51, "F142–Al134": 1.66, "Mo141–F142": 3.53}, "angles_deg": {"F142–Mo141–O125": 112, "Mo141–F142–Al134": 76}, "imaginary_wavenumber_per_cm": 21, "bonded_neighbours_Å": {"O125": "Al138 1.73, Al111 1.82, Al104 1.85", "Al134": "F142 1.66, O121 1.72, O113 1.73, O132 1.98", "Mo141": "O132 1.76, F145 1.80, F146 1.83, F147 1.87, F143 1.88, F144 2.06", "F142": "Al134 1.66"}, "bader_charges_e": {"O125": -1.71, "Al134": 2.6, "Mo141": 3.12, "F142": -0.87, "sum over the atoms from the gas": -0.83}, "gap_eV": {"r²SCAN+rVV10": 1.12, "HSE06-D3(BJ)": 2.23}, "dipole_e_Å": -0.69, "other_bonds_since_the_reactants": "O132–Mo141 and Al138–F144 formed, and Al104–O132 and Al106–O132 parted"}, {"state": "intermediate 3", "is": "a minimum", "energy_eV": -3.6, "lengths_Å": {"Mo141–O125": 3.34, "F142–Al134": 1.65, "Mo141–F142": 4.81}, "bonded_neighbours_Å": {"O125": "Al138 1.74, Al111 1.82, Al104 1.87", "Al134": "F142 1.65, O121 1.71, O113 1.74, O128 1.89", "Mo141": "O132 1.65, F145 1.82, F146 1.82, F147 1.84, F143 2.13, F144 2.18", "F142": "Al134 1.65"}, "bader_charges_e": {"O125": -1.71, "Al134": 2.59, "Mo141": 3.0, "F142": -0.89, "sum over the atoms from the gas": -1.17}, "gap_eV": {"r²SCAN+rVV10": 1.29, "HSE06-D3(BJ)": 2.43}, "dipole_e_Å": -0.54, "other_bonds_since_the_reactants": "O128–Al134, O132–Mo141, Al138–F144 and Al139–F143 formed, and Al104–O132, Al106–O132 and O132–Al134 parted"}, {"state": "saddle 3", "is": "a saddle", "energy_eV": -3.21, "lengths_Å": {"Mo141–O125": 2.78, "F142–Al134": 1.64, "Mo141–F142": 4.09}, "angles_deg": {"F142–Mo141–O125": 113, "Mo141–F142–Al134": 91}, "imaginary_wavenumber_per_cm": 70, "bonded_neighbours_Å": {"O125": "Al138 1.77, Al111 1.85, Al104 1.92", "Al134": "F142 1.64, O121 1.71, O113 1.73, O128 1.91", "Mo141": "O132 1.68, F146 1.81, F145 1.83, F147 1.87, F143 2.17, F144 2.26", "F142": "Al134 1.64"}, "bader_charges_e": {"O125": -1.66, "Al134": 2.59, "Mo141": 2.98, "F142": -0.88, "sum over the atoms from the gas": -1.15}, "gap_eV": {"r²SCAN+rVV10": 1.53, "HSE06-D3(BJ)": 2.63}, "dipole_e_Å": -0.76, "other_bonds_since_the_reactants": "O128–Al134, O132–Mo141, Al138–F144 and Al139–F143 formed, and Mo141–F144 lengthened by over a fifth, and Al104–O132, Al106–O132 and O132–Al134 parted"}, {"state": "the path's end", "is": "a minimum", "energy_eV": -4.38, "lengths_Å": {"Mo141–O125": 2.19, "F142–Al134": 1.64, "Mo141–F142": 3.84}, "bonded_neighbours_Å": {"O125": "Al138 1.81, Al111 1.90, Al104 1.94, Mo141 2.19", "Al134": "F142 1.64, O121 1.72, O113 1.73, O128 1.90", "Mo141": "O132 1.78, O118 2.09, O125 2.19, F146 1.83, F145 1.83, F147 1.84, F144 2.19", "F142": "Al134 1.64"}, "bader_charges_e": {"O125": -1.56, "Al134": 2.59, "Mo141": 3.01, "F142": -0.88, "sum over the atoms from the gas": -1.17}, "gap_eV": {"r²SCAN+rVV10": 1.66, "HSE06-D3(BJ)": 2.77}, "dipole_e_Å": -1.02, "other_bonds_since_the_reactants": "O118–Mo141, O128–Al134, O132–Mo141, Al138–F144 and Al139–F143 formed, and Al104–O132, O132–Al134 and Mo141–F143 parted"}]}, "structures": {"about": "Positions in Å of the reacting groups and the atoms that hold them, with the vacuum along +z. The slab is periodic in its plane, so two bonded atoms may be printed a cell apart. The minima and saddles are r²SCAN+rVV10's.", "the path's start": "Al71 13.48 2.60 9.59; Al104 10.78 2.04 11.50; Al111 8.13 1.52 11.78; O113 15.05 2.00 12.62; O118 10.57 3.55 12.64; O121 13.20 4.25 12.63; O125 9.64 1.08 12.62; O128 15.78 4.63 12.63; O132 12.19 1.51 12.61; Al134 13.48 2.59 12.77; Al138 9.95 -0.54 13.14; Al139 8.99 4.14 12.77; Al140 14.35 -2.02 13.14; Mo141 12.06 -1.30 15.97; F142 13.30 -1.73 17.25; F143 12.67 0.35 15.53; F144 10.38 -0.70 14.86; F145 10.89 -0.84 17.29; F146 13.70 -1.93 14.79; F147 11.46 -2.96 15.60", "saddle 1": "Al71 13.48 2.59 9.58; Al104 10.77 2.06 11.46; Al111 8.09 1.54 11.75; O113 15.05 2.00 12.62; O118 10.55 3.55 12.61; O121 13.20 4.25 12.62; O125 9.61 1.10 12.57; O128 15.77 4.64 12.62; O132 12.17 1.51 12.66; Al134 13.48 2.59 12.70; Al138 9.87 -0.53 13.05; Al139 8.98 4.15 12.74; Al140 14.37 -2.07 12.75; Mo141 11.37 0.81 15.90; F142 12.76 1.96 16.08; F143 10.42 2.04 14.98; F144 10.10 -0.33 14.88; F145 10.72 1.61 17.41; F146 12.64 -0.17 15.03; F147 11.27 -0.63 17.03", "saddle 2": "Al71 13.50 2.60 9.62; Al104 10.66 2.13 11.21; Al111 8.10 1.53 11.74; O113 15.01 2.03 12.63; O118 10.61 3.47 12.52; O121 13.23 4.20 12.59; O125 9.72 1.14 12.45; O128 15.77 4.61 12.65; O132 12.34 1.97 14.16; Al134 13.94 2.99 13.59; Al138 9.93 -0.46 13.08; Al139 9.06 4.07 12.92; Al140 14.39 -2.07 12.81; Mo141 11.30 1.68 15.54; F142 14.40 3.33 15.15; F143 9.83 2.68 14.91; F144 10.26 0.08 14.77; F145 11.98 3.07 16.47; F146 12.38 0.35 16.17; F147 10.24 1.33 17.04", "saddle 3": "Al71 13.49 2.59 9.63; Al104 10.66 2.13 11.25; Al111 8.11 1.54 11.77; O113 15.07 2.06 12.64; O118 10.58 3.45 12.54; O121 13.25 4.22 12.57; O125 9.71 1.13 12.58; O128 15.75 4.53 12.76; O132 11.83 1.56 14.13; Al134 14.41 3.40 13.52; Al138 9.92 -0.54 13.14; Al139 9.04 4.12 13.09; Al140 14.39 -2.07 12.82; Mo141 10.53 1.97 15.11; F142 14.36 3.40 15.17; F143 9.40 3.79 14.76; F144 10.19 -0.24 14.82; F145 11.39 3.37 15.91; F146 10.81 1.18 16.71; F147 8.70 1.58 15.14", "the path's end": "Al71 13.49 2.59 9.63; Al104 10.70 2.07 11.18; Al111 8.09 1.59 11.77; O113 15.08 2.07 12.63; O118 10.48 3.43 12.72; O121 13.23 4.22 12.58; O125 9.74 1.13 12.59; O128 15.74 4.54 12.74; O132 12.14 1.47 12.91; Al134 14.43 3.41 13.51; Al138 9.92 -0.60 13.08; Al139 8.86 4.26 13.32; Al140 14.38 -2.09 12.83; Mo141 10.99 2.01 14.16; F142 14.42 3.40 15.15; F143 8.85 4.58 14.94; F144 10.34 -0.03 14.66; F145 11.57 3.60 14.86; F146 12.01 1.40 15.55; F147 9.31 2.17 14.88"}, "notes_on_the_results": {"doubts": ["Mo141–F142 parted between intermediate 1 and intermediate 2, where no saddle was located, so the saddles given are those of other parts of the step.", "In the path's start the surface's own atoms have moments of 0.9 μB in all, where they had almost none. So an electron has already passed, or a bond has opened, and any value that counts from that state isn't from the unreacted gas.", "By the path's end, O118–Mo141, O132–Mo141 and Al139–F143 formed, and Mo141–F143 parted too. The equation doesn't show that, and the energies include it.", "A lower electronic state turned up at the path's start, and was relaxed there. The path itself was followed in a higher one.", "One of the potential's lowest adsorbed complexes reacted as DFT relaxed it, by this step or another, so there may be a way with no barrier, or a deeper well before the saddle.", "At saddle 1 none of the step's own bonds is clearly forming or breaking: each is either well beyond a bond's length or little changed by the unstable mode, in which F142 moves most. So it's either a very loose saddle or that of another motion on the way, such as a group's turning. Values that rest on it are this path's, and a better path may lie lower."]}, "run_times": ["search for the step's paths with the learned potential PET-MAD and D3(BJ) (147 atoms): 6,615 s on 16 vCPUs (AMD EPYC).", "first guesses at the step's saddles with the learned potential PET-MAD and D3(BJ) (147 atoms): 624 s on 16 vCPUs (AMD EPYC).", "searches for saddles and their ends with a learned potential, and not DFT, 3 runs (147 atoms): 43 to 455 s each on one shared H100.", "turning groups about their bonds, with no energies: 3 s on 4 vCPUs (AMD EPYC).", "relaxations with a learned potential, and not DFT, 2 runs (147 atoms): 44 to 53 s each on one shared H100.", "checks of the proposed structures with the learned potential PET-MAD and D3(BJ), 2 runs (147 atoms): 24 to 288 s each on 8 vCPUs (AMD EPYC, Intel Xeon).", "r²SCAN+rVV10 relaxation in our DFT code, with the learned potential PET-MAD choosing the steps, 9 runs (140 to 147 atoms): 47 to 1,082 s each on 16 vCPUs (AMD EPYC, Intel Xeon).", "r²SCAN+rVV10 single point in our DFT code, with a search for lower electronic states, 20 runs (140 to 147 atoms): 63 to 452 s each on 16 vCPUs (AMD EPYC).", "r²SCAN+rVV10 relaxation of a molecule in our DFT code, with the learned potential PET-MAD choosing the steps (7 atoms): 20 s on 8 vCPUs (AMD EPYC).", "r²SCAN+rVV10 single point of a molecule in our DFT code, with a search for lower electronic states (7 atoms): 27 s on 8 vCPUs (AMD EPYC).", "r²SCAN+rVV10 search for saddles and their ends in our DFT code, with the learned potential PET-MAD choosing the steps, 4 runs (147 atoms): 1,081 to 7,550 s each on 16 vCPUs (AMD EPYC, Intel Xeon).", "search for the lowest product with the learned potential PET-MAD and D3(BJ) (147 atoms): 462 s on 16 vCPUs (AMD EPYC).", "rev-vdW-DF2 single point in our DFT code, with a search for lower electronic states, 3 runs (140 to 147 atoms): 38 to 227 s each on 16 vCPUs (AMD EPYC, Intel Xeon).", "RPBE single point in our DFT code, with a search for lower electronic states, 3 runs (140 to 147 atoms): 28 to 106 s each on 16 vCPUs (AMD EPYC, Intel Xeon).", "HSE06-D3(BJ) single point in our DFT code, with a search for lower electronic states, 2 runs (147 atoms): 210 to 824 s each on 16 vCPUs (AMD EPYC, Intel Xeon).", "rev-vdW-DF2 single point of a molecule in our DFT code, with a search for lower electronic states (7 atoms): 30 s on 8 vCPUs (AMD EPYC).", "RPBE single point of a molecule in our DFT code, with a search for lower electronic states (7 atoms): 18 s on 8 vCPUs (AMD EPYC).", "HSE06-D3(BJ) single point of a molecule in our DFT code, with a search for lower electronic states (7 atoms): 8 s on one H200.", "HSE06-D3(BJ) single point in our DFT code, with a search for lower electronic states (140 atoms): 11 s on one H200.", "rev-vdW-DF2 single points on 7 structures in our DFT code, with a search for lower electronic states (147 atoms): 633 s on 16 vCPUs (Intel Xeon).", "RPBE single points on 7 structures in our DFT code, with a search for lower electronic states (147 atoms): 515 s on 16 vCPUs (Intel Xeon).", "HSE06-D3(BJ) single points on 7 structures in our DFT code, with a search for lower electronic states (147 atoms): 93 s on one H200.", "r²SCAN+rVV10 force constants by finite differences in our DFT code, 13 runs (140 to 147 atoms): 314 to 6,625 s each on 16 vCPUs (AMD EPYC, AMD EPYC 9755, Intel Xeon).", "r²SCAN+rVV10 force constants by finite differences in our DFT code (7 atoms): 226 s on 8 vCPUs (AMD EPYC).", "rev-vdW-DF2 single points on 3 structures in our DFT code, with a search for lower electronic states (147 atoms): 581 s on 16 vCPUs (Intel Xeon).", "RPBE single points on 3 structures in our DFT code, with a search for lower electronic states (147 atoms): 180 s on 16 vCPUs (AMD EPYC 9755).", "HSE06-D3(BJ) single points on 3 structures in our DFT code, with a search for lower electronic states (147 atoms): 1,633 s on 16 vCPUs (AMD EPYC 9755).", "ωB97M-V single point in our DFT code, with a search for lower electronic states (147 atoms): 850 s on 16 vCPUs (Intel Xeon)."]}